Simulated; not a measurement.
{"material": "amorphous In₅₉Zn₄₁ oxide", "family": "amorphous oxide semiconductors", "design": {"base": "In", "second": "Zn", "second_percent": 41, "third": null, "third_percent": 0, "fourth": null, "fourth_percent": 0}, "nominal_atomic_percent": {"In": 25.71, "O": 56.43, "Zn": 17.86}, "method": "One cell of this glass, which learned potentials quenched from the melt and DFT then relaxed. One cell's values scatter about the glass's. Springs kept the hot anions from pairing. So fast a quench leaves more disorder than a real glass has, and the composition may really crystallise or unmix. VASP then calculated the cells in r²SCAN+rVV10 at one k-point, without spin. A cell counts as relaxed if no force is over 0.15 eV/Å. A learned potential proposes how the ions follow a strain or a field, and directions in which it slides are pinned. That can leave one cell's modulus a fifth too high. The moduli are Voigt's averages, an upper bound. Neighbours are counted within 1.32 times the cation's usual distance to its three nearest anions, and their means are over the cations. The mean bond length averages each kind of bond's median. The formation energy is from the elements' crystals and molecules, whose runs had their own cutoff and k-meshes, with no correction. The electrons' responses are plain r²SCAN's. The spectrum is of independent electrons on a finer mesh, with the empty bands raised by HSE06's shift. Tauc's line is fitted where α is 30,000 to 200,000 per cm, and no gap is given where it ends well below the cells' lowest transitions. The index is at 633 nm, from ε∞ in a finite field, with that spectrum's dispersion.", "check_against_measurements": {"summary": "Against measurements on dense films and bulk glasses of oxides and oxynitrides, this method's mean error, and its root-mean-square error in a change, were: density 1% low and 5% (45 cases); Young's modulus 18% low and 21% (29 cases); index 1% high and 3% (34 cases); dielectric constant κ 3% low and 37% (76 cases); Tauc gap 13% low and 23% (31 cases, and 1 with no value). Over amorphous materials of all sorts, they were 1% high and 2% for 50 bond lengths, and 1% high and 13% for 53 coordination numbers. No formation energy or thermal conductivity was compared.", "properties": {"density": {"bar": "met", "least_change_taken_as_resolved": "12%"}, "Young's modulus": {"bar": "missed, with an error in a change of 21% (23% among films), against a bar of 11% and 64% for predicting no change", "least_change_taken_as_resolved": "26%"}, "refractive index": {"bar": "missed, with an error in a change of 4.1% among films, against a bar of 3.5% and 19% for predicting no change", "least_change_taken_as_resolved": "7%"}, "dielectric constant κ": {"bar": "missed, with an error in a change of 37% (45% among films), against a bar of 15% and 90% for predicting no change", "least_change_taken_as_resolved": "57%"}, "mean bond length": {"bar": "missed, with an error in a change of 2.7% among films, against a bar of 2% and 22% for predicting no change", "least_change_taken_as_resolved": "4%"}, "mean coordination number": {"bar": "missed, with an error in a change of 13% (15% among films), against a bar of 10% and 69% for predicting no change", "least_change_taken_as_resolved": "17%"}}}, "atoms_in_the_cell": {"In": 26, "O": 57, "Zn": 18}, "density_g_per_cm3": 6.426, "youngs_modulus_gpa": 109.276, "mean_coordination": 5.045, "mean_bond_length_angstrom": 2.102, "formation_energy_ev_per_atom": -1.683, "bulk_modulus_gpa": 108.153, "shear_modulus_gpa": 41.032, "failures": [], "structure_from_the_learned_potential": {"cubic_cell_side_angstrom": 10.997, "positions_angstrom": {"In": [[2.163, 4.077, 5.822], [5.085, 10.073, 7.18], [9.988, 6.898, 9.714], [4.623, 6.43, 3.54], [2.29, 4.925, 9.005], [0.907, 10.909, 1.977], [10.472, 10.53, 10.077], [10.558, 3.428, 8.247], [4.947, 2.21, 7.743], [9.227, 9.619, 4.203], [1.297, 6.833, 3.15], [8.743, 2.015, 3.334], [4.962, 6.973, 9.508], [8.448, 0.957, 7.193], [0.921, 3.487, 3.006], [1.986, 0.319, 7.712], [4.844, 5.349, 6.753], [3.85, 1.714, 2.141], [1.986, 8.01, 8.442], [0.011, 1.056, 5.444], [7.482, 9.221, 9.499], [3.588, 10.512, 10.323], [7.393, 4.032, 9.341], [8.377, 6.6, 3.827], [10.352, 4.393, 0.515], [7.484, 6.98, 6.925]], "O": [[3.187, 6.62, 1.993], [6.395, 5.637, 8.342], [4.682, 0.526, 0.762], [3.109, 9.399, 7.433], [0.245, 1.591, 7.521], [7.522, 4.272, 0.414], [6.103, 2.419, 9.422], [1.15, 5.032, 1.59], [0.622, 9.758, 8.522], [3.442, 3.806, 7.506], [8.773, 5.585, 5.742], [3.013, 1.328, 9.278], [5.809, 6.694, 5.428], [7.145, 3.334, 3.67], [5.317, 8.395, 2.865], [2.756, 10.898, 2.992], [5.402, 10.567, 9.187], [8.542, 3.009, 7.825], [1.594, 2.397, 4.698], [3.771, 0.937, 6.693], [7.697, 0.195, 3.436], [3.391, 8.411, 10.21], [2.826, 7.816, 4.317], [7.062, 10.304, 0.332], [6.203, 8.352, 7.974], [1.562, 10.688, 5.659], [0.915, 8.476, 1.719], [4.512, 3.739, 2.052], [1.51, 10.881, 10.942], [1.095, 6.706, 9.857], [9.493, 4.843, 9.53], [7.942, 8.254, 5.175], [6.564, 7.571, 10.796], [9.495, 8.735, 10.601], [9.003, 7.804, 8.11], [9.982, 3.276, 2.266], [9.595, 10.458, 6.118], [4.678, 1.622, 4.051], [10.327, 7.426, 3.967], [3.492, 6.526, 7.936], [4.933, 9.93, 5.057], [0.669, 7.719, 6.662], [10.033, 0.378, 0.924], [6.762, 6.013, 2.643], [0.825, 3.506, 10.022], [6.046, 3.588, 6.368], [6.513, 0.666, 6.576], [9.22, 2.238, 5.372], [1.821, 2.116, 1.635], [9.518, 6.315, 0.852], [8.691, 10.894, 8.948], [8.409, 8.706, 2.397], [3.798, 5.328, 10.368], [3.935, 4.787, 4.797], [0.79, 4.82, 7.292], [10.491, 0.247, 3.539], [0.918, 5.149, 4.458]], "Zn": [[6.422, 8.795, 1.405], [7.982, 3.747, 5.902], [5.337, 3.361, 4.503], [6.148, 0.482, 4.63], [3.22, 4.86, 1.134], [2.209, 7.575, 0.5], [2.084, 8.823, 5.743], [3.722, 9.349, 3.416], [6.443, 4.027, 1.982], [7.545, 6.198, 0.768], [1.767, 1.916, 10.652], [3.051, 0.781, 4.857], [10.018, 8.136, 1.45], [6.158, 0.856, 10.506], [6.148, 8.553, 4.668], [10.286, 9.038, 7.217], [8.429, 10.632, 1.589], [10.777, 6.173, 5.827]]}}, "structure_relaxed_by_dft": {"cubic_cell_side_angstrom": 10.945, "positions_angstrom": {"In": [[2.147, 4.039, 5.799], [5.066, 10.022, 7.132], [9.943, 6.883, 9.676], [4.6, 6.373, 3.508], [2.273, 4.898, 8.971], [0.902, 10.859, 1.951], [10.426, 10.518, 10.011], [10.496, 3.409, 8.209], [4.892, 2.186, 7.753], [9.183, 9.557, 4.172], [1.28, 6.801, 3.135], [8.701, 2.002, 3.32], [4.939, 6.941, 9.463], [8.398, 0.952, 7.145], [0.918, 3.478, 2.99], [1.979, 0.313, 7.684], [4.813, 5.316, 6.724], [3.826, 1.714, 2.135], [1.974, 7.974, 8.414], [0.013, 1.039, 5.414], [7.443, 9.184, 9.447], [3.593, 10.463, 10.278], [7.361, 4.025, 9.298], [8.34, 6.548, 3.808], [10.265, 4.371, 0.514], [7.448, 6.949, 6.888]], "O": [[3.168, 6.597, 1.969], [6.366, 5.619, 8.307], [4.675, 0.518, 0.776], [3.101, 9.355, 7.407], [0.24, 1.571, 7.501], [7.543, 4.218, 0.428], [6.064, 2.434, 9.41], [1.131, 5.023, 1.574], [0.618, 9.708, 8.483], [3.41, 3.782, 7.486], [8.74, 5.55, 5.719], [3.036, 1.339, 9.231], [5.783, 6.647, 5.396], [7.122, 3.329, 3.677], [5.281, 8.337, 2.836], [2.738, 10.847, 2.961], [5.393, 10.534, 9.136], [8.493, 2.98, 7.804], [1.588, 2.366, 4.669], [3.738, 0.943, 6.654], [7.662, 0.19, 3.408], [3.39, 8.365, 10.166], [2.819, 7.75, 4.296], [7.044, 10.259, 0.324], [6.157, 8.309, 7.933], [1.542, 10.614, 5.631], [0.916, 8.48, 1.726], [4.488, 3.736, 2.047], [1.521, 10.827, 10.87], [1.095, 6.669, 9.833], [9.439, 4.845, 9.467], [7.896, 8.207, 5.146], [6.54, 7.534, 10.74], [9.466, 8.721, 10.556], [8.945, 7.782, 8.08], [9.923, 3.272, 2.272], [9.538, 10.406, 6.074], [4.656, 1.618, 4.026], [10.276, 7.408, 3.933], [3.465, 6.494, 7.895], [4.878, 9.884, 5.015], [0.669, 7.67, 6.647], [9.996, 0.451, 0.89], [6.728, 5.972, 2.631], [0.803, 3.493, 9.978], [6.007, 3.556, 6.371], [6.474, 0.65, 6.531], [9.186, 2.227, 5.352], [1.81, 2.115, 1.624], [9.469, 6.294, 0.865], [8.649, 10.853, 8.898], [8.349, 8.663, 2.378], [3.813, 5.27, 10.305], [3.903, 4.754, 4.77], [0.777, 4.797, 7.262], [10.437, 0.235, 3.505], [0.91, 5.12, 4.44]], "Zn": [[6.422, 8.757, 1.412], [7.932, 3.723, 5.87], [5.315, 3.341, 4.504], [6.118, 0.475, 4.587], [3.186, 4.839, 1.11], [2.185, 7.552, 0.501], [2.085, 8.761, 5.71], [3.69, 9.292, 3.37], [6.415, 3.997, 1.971], [7.505, 6.163, 0.762], [1.775, 1.921, 10.593], [3.047, 0.74, 4.83], [9.974, 8.103, 1.451], [6.154, 0.869, 10.473], [6.1, 8.506, 4.638], [10.233, 9.0, 7.176], [8.42, 10.598, 1.56], [10.731, 6.119, 5.833]]}}, "run_times": ["melt and quench on the learned potential PET-MAD-S 1.6, 6 runs (101 atoms): 1,981 to 3,466 s each on 16 vCPUs (AMD EPYC, Intel Xeon).", "r²SCAN+rVV10 relaxation in VASP, 6 runs (101 atoms): 752 to 2,441 s each on 16 vCPUs (AMD EPYC, Intel Xeon).", "r²SCAN response to a field in VASP, 4 runs (101 atoms): 1,815 to 3,448 s each on 16 vCPUs (AMD EPYC, Intel Xeon).", "r²SCAN+rVV10 force constants in VASP, 4 runs (101 atoms): 1,577 to 2,436 s each on 16 vCPUs (AMD EPYC).", "r²SCAN+rVV10 elastic constants in VASP, 6 runs (101 atoms): 2,340 to 5,459 s each on 16 vCPUs (AMD EPYC, Intel Xeon).", "HSE06 levels in VASP, 4 runs (101 atoms): 219 to 523 s each on 16 vCPUs (AMD EPYC).", "r²SCAN optical spectrum in VASP, 4 runs (101 atoms): 1,130 to 1,701 s each on 16 vCPUs (AMD EPYC, Intel Xeon)."]}